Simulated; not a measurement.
{"material": "amorphous Si₅₈H₄₂ at 1.881 g/cm³", "nominal_atomic_percent": {"H": 42.0, "Si": 58.0}, "how_its_cells_were_made": "Learned potentials (NEPs) cooled 6 melts of about 143 atoms (starting temperature 2000 to 2200 K) at 4.6 to 310 K/ps, at the stated density. Of several coolings of each, the amorphous one of lowest energy was annealed by the learned potential PET-MAD. The amorphous ones were 6 from NEP89. VASP, in r²SCAN+rVV10 without spin, then relaxed each glass's atoms at 0 K. Springs hindered gas molecules from forming while it was hot. The density is an input. So fast a quench leaves far more dangling bonds than a real film has, and the composition may really crystallise or unmix.", "cell": "Number 5 of 6. One cell's values scatter about the glass's.", "atoms_in_the_cell": {"H": 60, "Si": 82}, "structure": {"method": "A learned potential's quench, last relaxed in r²SCAN+rVV10 by our DFT code.", "cubic_cell_side_angstrom": 12.778, "positions_angstrom": {"H": [[8.73, 9.98, 4.8], [2.12, 8.97, 0.76], [11.5, 7.01, 9.22], [5.86, 11.9, 8.02], [2.38, 6.35, 12.73], [12.5, 5.52, 6.14], [5.06, 10.04, 6.72], [5.0, 11.73, 0.42], [8.59, 5.21, 12.43], [10.27, 3.96, 9.92], [4.65, 11.25, 10.7], [6.05, 9.44, 0.52], [7.07, 6.34, 5.87], [2.4, 11.2, 5.74], [1.85, 10.57, 7.68], [5.43, 1.28, 4.43], [8.67, 8.44, 8.5], [1.77, 8.22, 7.89], [1.73, 9.26, 5.73], [7.75, 4.62, 10.35], [0.04, 9.15, 0.81], [6.02, 7.99, 1.87], [6.38, 6.01, 12.58], [3.79, 0.98, 7.67], [12.15, 1.29, 12.61], [10.07, 6.68, 7.2], [9.2, 7.54, 4.8], [4.57, 6.12, 2.21], [6.22, 1.07, 8.8], [7.06, 11.46, 9.97], [6.63, 6.5, 3.26], [10.76, 5.97, 11.23], [5.17, 5.13, 4.41], [12.66, 11.34, 12.61], [2.94, 11.48, 12.12], [1.56, 7.87, 3.08], [9.01, 6.34, 9.58], [0.62, 10.52, 3.89], [5.99, 12.58, 6.17], [1.73, 7.99, 10.65], [12.23, 12.24, 6.63], [1.68, 11.9, 1.96], [9.43, 11.06, 8.97], [0.77, 6.05, 8.92], [5.92, 12.74, 11.68], [7.01, 9.79, 8.14], [10.66, 8.31, 6.32], [12.74, 6.71, 12.37], [3.93, 9.64, 4.6], [9.9, 8.88, 1.33], [5.58, 8.0, 5.3], [3.28, 7.37, 5.09], [5.86, 8.35, 11.44], [7.25, 8.38, 3.83], [3.19, 5.63, 9.79], [11.39, 7.77, 1.65], [5.39, 7.78, 7.95], [11.23, 9.62, 3.41], [3.41, 6.02, 7.59], [8.05, 11.19, 6.42]], "Si": [[2.82, 5.12, 6.55], [8.92, 9.96, 1.63], [0.97, 8.38, 6.64], [1.53, 1.34, 4.53], [12.52, 9.88, 12.33], [5.68, 10.43, 8.01], [11.67, 3.33, 4.48], [9.16, 0.85, 8.07], [0.52, 1.3, 2.32], [9.42, 2.3, 11.95], [9.74, 4.45, 5.08], [0.32, 4.63, 8.9], [11.94, 10.85, 3.89], [5.03, 4.88, 12.21], [7.92, 6.42, 0.2], [6.21, 11.31, 3.18], [8.48, 8.35, 11.65], [0.26, 3.82, 11.03], [0.95, 6.26, 5.71], [4.59, 10.82, 1.52], [10.24, 11.61, 10.1], [3.93, 1.49, 2.15], [11.52, 12.6, 2.4], [2.14, 1.55, 0.69], [4.22, 10.16, 9.79], [2.92, 1.67, 8.67], [9.58, 12.12, 1.18], [7.61, 0.19, 2.29], [9.14, 12.78, 11.78], [11.88, 5.52, 12.09], [4.35, 8.22, 4.5], [2.04, 4.66, 2.59], [11.94, 0.47, 9.58], [11.12, 4.7, 1.32], [7.3, 9.97, 12.74], [9.57, 6.43, 3.88], [7.75, 5.91, 2.49], [4.65, 7.6, 2.28], [3.59, 8.86, 0.66], [1.47, 0.11, 9.72], [7.44, 3.59, 2.52], [7.82, 9.72, 3.66], [3.9, 1.9, 10.84], [7.86, 3.03, 4.77], [6.08, 6.7, 8.72], [2.97, 5.08, 0.48], [2.6, 0.11, 11.76], [11.66, 1.96, 11.36], [11.61, 8.49, 9.34], [3.02, 12.06, 2.6], [6.16, 1.93, 1.41], [9.51, 2.98, 1.52], [9.07, 12.25, 6.23], [4.49, 4.12, 5.29], [4.38, 8.33, 11.25], [7.23, 2.09, 8.39], [4.46, 6.17, 10.34], [11.23, 11.27, 6.09], [11.25, 1.83, 7.8], [2.93, 12.28, 4.88], [7.17, 5.45, 7.08], [10.46, 1.65, 3.35], [10.89, 4.02, 8.57], [11.58, 9.18, 7.1], [3.12, 2.95, 3.81], [2.05, 10.72, 9.15], [1.7, 3.36, 7.56], [5.87, 2.72, 11.92], [7.08, 11.86, 11.4], [8.55, 0.86, 4.37], [0.83, 9.15, 10.37], [9.52, 5.3, 7.21], [5.24, 12.65, 4.89], [2.29, 3.29, 11.95], [8.1, 7.52, 9.54], [7.7, 3.14, 10.51], [0.91, 6.56, 3.42], [0.13, 2.29, 6.15], [10.54, 9.45, 11.18], [12.78, 3.55, 2.43], [11.47, 6.62, 2.59], [6.35, 3.37, 6.53]]}}, "density": {"method": "It's an input.", "g_per_cm3": 1.88}, "pressure": {"method": "The static pressure at that density, in r²SCAN+rVV10 by our DFT code.", "known_error": "It was within 1.5 GPa of VASP's in 19 films. It depends on the quench, and isn't a prediction of a deposited film's stress.", "gpa": 2.1}, "thermal_conductivity": {"method": "Calculated by the harmonic theory of Allen and Feldman, in r²SCAN+rVV10 without spin, by our plane-wave PAW DFT code. That relaxed the cell's atoms again at its volume, to 0.003 eV/Å, and found its force constants by perturbation theory, at 500 eV and the k-point (¼, ¼, ¼). They were interpolated to 4×4×4 wavevectors. The long-ranged forces of the Born charges are left out in this cell, where the filled and empty levels at that k-point, which may be a defect's, lie within 0.5 eV, and the levels there are smeared by 0.05 eV. A mode's diffusivity sums its couplings to the others by the heat flux, and we gave that sum's delta function a Gaussian's standard deviation of 1.1 meV, which is four spacings of the lower half of the modes. The modes have Bose–Einstein statistics, and the structure is frozen at every temperature. Anharmonicity, the long free paths of sound waves, any electrons' heat and a film's interfaces are left out.", "known_error": "It failed its check, and can read far too low. For 17 films of silicon nitride, silicon and carbon at room temperature, it gave a median 0.7 of the measured value, and 0.4 to 1.0 for eight in ten. It told them apart no better than one constant does. Hydrogenated silicon came out at a third of the measured value, and a bulk diamond-like carbon at under a tenth. Three carbon films read 0.8 to 1.5 at room temperature, and 0.4 to 0.9 at 100 K.", "at_300_k_w_per_m_k": 0.444, "along_x_y_and_z_at_300_k_w_per_m_k": [0.509, 0.342, 0.48], "by_temperature_w_per_m_k": {"100 K": 0.279, "150 K": 0.349, "200 K": 0.394, "250 K": 0.423, "300 K": 0.444, "400 K": 0.468, "500 K": 0.481, "600 K": 0.489}}, "run_times": ["r²SCAN+rVV10 relaxation, perturbation theory and Allen–Feldman sums in our DFT code (142 atoms): 1,747 s on 16 vCPUs (AMD EPYC)."]}